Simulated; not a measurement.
{"material": "amorphous SiO₂/largely crystalline HfO₂ with an oxide layer of 50% Gd and 50% Y", "family": "dipole layers between amorphous silica and largely crystalline hafnia", "design": {"dopant": "Y", "codopant": "Gd", "share": 50}, "added_cations_1e14_per_cm2": {"Gd": 3.63, "Y": 3.63}, "method": "Learned potentials made this structure. NEP89 quenched the two films, and PET-MAD relaxed them, and then, with every mass set to 25 u, melted the middle of the stack at 5000 K, held it at 3200 K for 4.5 ps, cooled it to 1400 K in 9 ps and then to 100 K, and relaxed it. r²SCAN in VASP at 420 eV (PAW, Γ point, dipole correction) then relaxed it for up to 12 steps, towards 0.12 eV/Å. Atoms tagged 0 stayed where the potentials put them, and those tagged 2 moved as one body. A threshold shift is the vacuum step of a blank, which is the same stack with a layer of HfO₂, less this stack's. The learned potential is poor for open 4f shells, so it melted Y in place of Gd, and only the DFT relaxation tells the two apart. There Gd is trivalent, with its 4f electrons held in the core, so their levels are left out of the gap. Our DFT code has no PAW file of Eu, Gd or Yb with 4f in the core, so VASP calculated these cells. The undoped ones are our DFT code's.", "check_against_measurements": "This method missed its check: for six elements, differences between mean shifts were 0.32 V off, where 0.25 was allowed and predicting no change gives 0.44. That supports a large change's direction, and not its size. The other quantities are unchecked. Measured with Gd alone, in other stacks: about −0.35 V from a cap of unknown dose, though +0.11 V without the gate's silicon overlayer (Caraveo-Frescas et al., Applied Physics Letters, 2012). Measured with Y alone, in other stacks: −0.14 V for 0.1 nm of its oxide, and −0.22 V for 0.7 nm (Zheng et al., IEEE Transactions on Electron Devices, 2022).", "limits": "There is no silicon channel, gate metal or fixed charge, and the layer was put at the interface by hand. The potentials have no explicit long-range electrostatics. PET-MAD's energies favour large dipoles more than r²SCAN's do, so it probably exaggerates differences between layers. The slab's free faces can set its gap. The melt's height is fixed by an assumed volume for each oxide, which the added thickness mostly repeats.", "note": "This is one small glass. Its step scatters from glass to glass by 0.6 to 1.2 V, depending on the layer, so only the mean of many is a prediction. A state's shares are of its weight inside VASP's PAW spheres, and another division would give other shares.", "zero_of_the_shifts": "The blank only adds HfO₂ to HfO₂, which should shift nothing, yet its vacuum step lies 0.26 ± 0.05 V from that of the stack with no layer, for an unknown cause. So the zero of these shifts is unsure by about that much, and those from the blank were mostly more negative than the measured ones.", "threshold_shift_of_all_cells_V": {"mean": -0.5, "standard_error": 0.072, "cells": 128, "mean_from_the_stack_with_no_layer": -0.236}, "r2SCAN": {"vacuum_step_hafnia_less_silica_eV": -0.159, "slab_gap_eV": 3.498, "highest_filled_state_shares": {"O": 0.93, "Si": 0.0, "Hf": 0.07, "Gd": 0.0, "Y": 0.0}, "lowest_empty_state_shares": {"O": 0.15, "Si": 0.02, "Hf": 0.7, "Gd": 0.08, "Y": 0.05}, "threshold_shift_V": -1.23, "largest_force_left_eV_per_angstrom": 0.331, "dopants": {"Gd": {"effective_coordination_number": 4.88, "oxygen_bond_angstrom": 2.265, "share_of_its_oxygens_on_Si": 0.33, "share_of_its_oxygens_on_Hf": 0.67}, "Y": {"effective_coordination_number": 5.79, "oxygen_bond_angstrom": 2.332, "share_of_its_oxygens_on_Si": 0.35, "share_of_its_oxygens_on_Hf": 0.65}}, "Si_O_Si_bridges": 41, "oxygens_on_one_Si": 14, "O_O_bonds": 0}, "structure_from_the_learned_potentials": {"cell_angstrom": [10.5, 10.5, 29.0], "elements": "O O O Si O O Si Si O O O O O O Si O O Si Si O O O Si O O Si Si Si Si O O O Si Si O O O O O O O O O Si O Si O O O O O O Si Si Si O Si O Si O Si O O Si O Si Si O O O O O O O Hf O O O Hf O O O Hf O O O O Hf Hf Hf O Hf Hf Hf O Hf Hf O Hf O Hf Hf O O O Hf Hf O O O O O Hf O O O Hf O O O Hf Hf O Hf O Hf Hf O O O O O O O O O Hf O O O O O O O O O Gd O O O Y Gd Gd Y O O Gd O Y Y O O O O", "tags": "00101011101100111000011000001111010101111000110011001100011111110000110021212221121112122211212111211121221221111212221222212111111222112222121211111111111111111111", "positions_angstrom": [[1.993, 1.491, 8.715], [4.124, 2.274, 7.318], [2.52, 8.111, 12.231], [9.264, 4.665, 5.794], [8.577, 9.28, 10.193], [5.684, 2.677, 5.287], [5.61, 10.39, 9.247], [3.967, 4.039, 10.966], [8.931, 3.212, 9.394], [8.797, 4.752, 7.349], [7.054, 0.806, 9.568], [0.933, 5.651, 9.409], [2.145, 7.383, 7.779], [10.11, 0.345, 8.471], [6.758, 5.305, 10.548], [10.497, 8.864, 12.574], [3.658, 3.575, 9.459], [0.971, 0.713, 7.708], [4.201, 2.12, 5.713], [4.209, 0.537, 5.351], [8.827, 8.846, 5.804], [3.199, 1.059, 15.591], [8.52, 0.012, 9.105], [0.707, 1.694, 6.425], [6.186, 9.282, 5.783], [2.077, 8.446, 6.546], [9.853, 7.606, 6.114], [4.667, 9.713, 6.171], [4.434, 0.363, 14.67], [4.023, 0.492, 13.089], [4.579, 6.679, 18.216], [6.738, 4.725, 9.038], [0.854, 7.152, 8.743], [6.57, 3.906, 15.378], [7.365, 2.613, 7.418], [5.242, 5.09, 11.136], [4.688, 10.034, 7.76], [5.986, 8.969, 9.98], [0.067, 4.005, 11.353], [0.863, 8.141, 10.042], [1.672, 9.339, 15.622], [10.065, 7.369, 7.74], [2.804, 2.816, 5.14], [7.881, 3.848, 8.336], [4.291, 2.745, 11.853], [9.088, 3.405, 10.983], [1.689, 9.894, 7.15], [1.978, 3.761, 7.417], [6.772, 3.57, 13.816], [7.222, 6.839, 10.64], [3.549, 8.567, 5.87], [7.71, 10.076, 7.807], [1.913, 0.332, 16.235], [1.101, 5.191, 10.945], [2.926, 2.761, 8.286], [8.186, 3.61, 5.121], [1.425, 3.113, 6.031], [4.583, 0.629, 10.314], [7.279, 8.48, 10.86], [8.913, 2.022, 11.737], [4.827, 1.199, 11.841], [7.46, 2.887, 16.333], [6.362, 1.069, 12.283], [1.016, 8.022, 11.686], [9.304, 6.249, 5.378], [7.235, 2.443, 5.796], [7.643, 9.903, 6.196], [7.726, 0.898, 5.505], [7.892, 4.475, 11.391], [0.607, 6.375, 11.959], [0.268, 4.088, 5.461], [0.856, 7.983, 5.562], [8.28, 4.845, 23.826], [9.658, 8.37, 20.366], [1.736, 3.092, 23.45], [9.588, 3.249, 14.132], [8.278, 1.346, 23.822], [0.265, 10.094, 22.065], [9.651, 8.343, 22.352], [1.805, 1.53, 19.671], [6.945, 4.564, 19.318], [0.263, 3.095, 22.063], [3.019, 10.087, 19.66], [7.156, 9.768, 18.056], [8.839, 6.516, 14.069], [2.988, 10.1, 21.867], [1.96, 6.522, 17.644], [1.737, 10.093, 23.453], [1.737, 6.592, 23.446], [6.988, 6.593, 23.454], [6.779, 1.637, 19.202], [3.101, 3.16, 19.765], [4.403, 8.345, 22.349], [0.126, 1.046, 18.681], [3.031, 8.345, 23.819], [6.122, 10.256, 19.722], [8.516, 8.416, 18.895], [3.734, 3.154, 17.943], [6.984, 3.092, 23.451], [9.669, 2.766, 18.059], [8.191, 3.076, 19.783], [0.85, 8.313, 17.394], [0.588, 1.344, 23.879], [4.191, 8.429, 20.257], [3.031, 4.842, 23.817], [9.651, 1.343, 22.351], [8.618, 6.572, 16.255], [5.84, 8.347, 23.879], [5.513, 3.092, 22.061], [1.822, 8.396, 19.36], [9.467, 1.382, 20.216], [4.399, 5.062, 20.237], [7.769, 1.911, 13.344], [2.989, 6.595, 21.863], [6.783, 8.256, 20.067], [5.515, 6.595, 22.064], [4.398, 1.342, 22.351], [0.59, 4.846, 23.876], [4.643, 10.154, 18.287], [8.239, 10.094, 21.868], [6.986, 10.093, 23.451], [9.649, 4.844, 22.352], [8.281, 8.343, 23.824], [6.108, 6.295, 19.603], [0.59, 8.341, 23.877], [2.942, 6.68, 19.58], [9.431, 2.504, 15.901], [1.937, 4.783, 19.593], [9.805, 6.989, 18.029], [7.033, 5.421, 15.603], [1.985, 10.357, 17.81], [8.237, 6.593, 21.868], [0.265, 6.593, 22.057], [5.839, 4.843, 23.876], [4.344, 1.199, 20.256], [5.763, 1.052, 15.226], [4.402, 4.843, 22.347], [5.837, 1.343, 23.877], [2.984, 3.089, 21.864], [3.03, 1.345, 23.827], [7.267, 6.959, 17.889], [8.235, 3.097, 21.867], [9.527, 4.578, 20.176], [5.517, 10.094, 22.058], [0.643, 1.372, 16.376], [10.051, 7.991, 15.8], [6.601, 6.768, 13.835], [9.819, 4.816, 16.251], [9.972, 9.739, 18.057], [2.596, 4.787, 11.429], [9.04, 9.033, 14.108], [0.057, 5.227, 14.036], [0.114, 4.988, 18.419], [3.596, 5.311, 16.382], [7.288, 8.572, 12.486], [8.74, 0.812, 14.737], [2.874, 7.849, 14.296], [4.432, 9.302, 15.085], [5.673, 8.426, 16.832], [5.445, 1.928, 17.278], [2.021, 5.846, 14.86], [7.303, 8.116, 15.389], [5.065, 3.74, 15.885], [4.682, 6.754, 15.123]]}, "structure_after_r2SCAN": {"cell_angstrom": [10.5, 10.5, 29.0], "elements": "O O O Si O O Si Si O O O O O O Si O O Si Si O O O Si O O Si Si Si Si O O O Si Si O O O O O O O O O Si O Si O O O O O O Si Si Si O Si O Si O Si O O Si O Si Si O O O O O O O Hf O O O Hf O O O Hf O O O O Hf Hf Hf O Hf Hf Hf O Hf Hf O Hf O Hf Hf O O O Hf Hf O O O O O Hf O O O Hf O O O Hf Hf O Hf O Hf Hf O O O O O O O O O Hf O O O O O O O O O Gd O O O Y Gd Gd Y O O Gd O Y Y O O O O", "tags": "00101011101100111000011000001111010101111000110011001100011111110000110021212221121112122211212111211121221221111212221222212111111222112222121211111111111111111111", "positions_angstrom": [[1.993, 1.491, 8.715], [4.124, 2.274, 7.318], [2.392, 8.105, 12.182], [9.264, 4.665, 5.794], [8.56, 9.24, 10.159], [5.684, 2.677, 5.287], [5.572, 10.375, 9.242], [3.934, 4.057, 10.958], [8.964, 3.191, 9.336], [8.797, 4.752, 7.349], [7.024, 0.776, 9.581], [0.949, 5.662, 9.399], [2.145, 7.383, 7.779], [10.11, 0.345, 8.471], [6.784, 5.272, 10.609], [10.39, 8.736, 12.637], [3.647, 3.611, 9.438], [0.971, 0.713, 7.708], [4.201, 2.12, 5.713], [4.209, 0.537, 5.351], [8.827, 8.846, 5.804], [2.333, 1.35, 15.172], [8.513, 0.006, 9.108], [0.707, 1.694, 6.425], [6.186, 9.282, 5.783], [2.077, 8.446, 6.546], [9.853, 7.606, 6.114], [4.667, 9.713, 6.171], [3.7, 0.52, 14.648], [3.745, 0.492, 13.005], [3.954, 6.968, 18.066], [6.777, 4.742, 9.074], [0.854, 7.152, 8.743], [5.981, 4.058, 15.118], [7.365, 2.613, 7.418], [5.254, 5.044, 11.15], [4.688, 10.034, 7.76], [5.955, 8.91, 9.874], [0.125, 3.926, 11.264], [0.776, 8.178, 10.003], [0.604, 9.752, 15.334], [10.065, 7.369, 7.74], [2.804, 2.816, 5.14], [7.881, 3.848, 8.336], [4.13, 2.726, 11.809], [9.155, 3.331, 10.921], [1.689, 9.894, 7.15], [1.978, 3.761, 7.417], [6.332, 3.605, 13.624], [7.191, 6.825, 10.745], [3.549, 8.567, 5.87], [7.71, 10.076, 7.807], [1.138, 0.639, 16.0], [1.093, 5.178, 10.936], [2.926, 2.761, 8.286], [8.186, 3.61, 5.121], [1.425, 3.113, 6.031], [4.514, 0.58, 10.296], [7.226, 8.492, 10.815], [8.922, 1.93, 11.628], [4.653, 1.181, 11.83], [6.828, 3.109, 16.19], [6.176, 1.089, 12.299], [0.894, 8.001, 11.625], [9.304, 6.249, 5.378], [7.235, 2.443, 5.796], [7.643, 9.903, 6.196], [7.726, 0.898, 5.505], [7.934, 4.378, 11.391], [0.464, 6.361, 11.87], [0.268, 4.088, 5.461], [0.856, 7.983, 5.562], [7.544, 5.12, 23.606], [8.957, 8.684, 20.145], [1.0, 3.367, 23.23], [9.124, 3.484, 13.983], [7.542, 1.621, 23.601], [-0.472, 10.368, 21.844], [8.915, 8.617, 22.131], [1.113, 1.799, 19.366], [6.234, 4.774, 19.04], [-0.474, 3.369, 21.842], [2.354, 10.348, 19.423], [6.547, 10.089, 17.94], [8.156, 6.72, 13.894], [2.251, 10.375, 21.646], [1.371, 6.842, 17.434], [1.001, 10.368, 23.232], [1.001, 6.867, 23.225], [6.251, 6.868, 23.233], [6.098, 1.896, 19.117], [2.434, 3.405, 19.559], [3.667, 8.62, 22.128], [-0.597, 1.278, 18.505], [2.295, 8.62, 23.598], [5.487, 10.506, 19.6], [7.837, 8.674, 18.676], [3.133, 3.501, 17.756], [6.247, 3.367, 23.23], [8.951, 3.02, 17.944], [7.5, 3.338, 19.593], [0.208, 8.56, 17.214], [-0.148, 1.619, 23.658], [3.466, 8.695, 20.063], [2.295, 5.117, 23.596], [8.914, 1.618, 22.13], [7.944, 6.751, 16.068], [5.104, 8.622, 23.658], [4.777, 3.367, 21.84], [1.13, 8.671, 19.152], [8.757, 1.632, 20.024], [3.732, 5.335, 20.036], [7.602, 2.14, 13.114], [2.253, 6.87, 21.642], [6.077, 8.5, 19.837], [4.779, 6.87, 21.843], [3.662, 1.617, 22.13], [-0.146, 5.121, 23.656], [4.026, 10.4, 18.174], [7.502, 10.368, 21.647], [6.25, 10.368, 23.23], [8.913, 5.118, 22.131], [7.545, 8.618, 23.604], [5.454, 6.526, 19.418], [-0.146, 8.615, 23.656], [2.294, 6.969, 19.37], [8.806, 2.838, 15.812], [1.299, 5.052, 19.394], [9.138, 7.287, 17.802], [6.397, 5.604, 15.348], [1.406, 10.524, 17.51], [7.501, 6.868, 21.648], [-0.471, 6.868, 21.836], [5.102, 5.118, 23.655], [3.6, 1.511, 20.046], [4.996, 1.019, 15.428], [3.666, 5.118, 22.126], [5.101, 1.618, 23.656], [2.248, 3.364, 21.643], [2.293, 1.62, 23.606], [6.614, 7.176, 17.704], [7.499, 3.372, 21.646], [8.792, 4.874, 19.99], [4.781, 10.369, 21.837], [-0.018, 1.749, 16.355], [9.738, 7.732, 15.49], [5.97, 7.146, 13.675], [9.11, 4.974, 16.121], [9.301, 9.974, 17.772], [2.607, 4.878, 11.411], [8.774, 9.16, 14.037], [-0.503, 5.527, 13.971], [-0.544, 5.264, 18.276], [3.108, 5.496, 16.258], [7.104, 8.79, 12.392], [8.27, 1.067, 14.619], [2.101, 8.002, 14.306], [3.459, 9.514, 15.207], [5.043, 8.77, 16.693], [4.866, 2.233, 17.211], [1.535, 5.874, 14.769], [6.828, 8.407, 15.299], [4.455, 3.886, 15.567], [4.114, 7.072, 15.043]]}, "run_times": ["melt and quench of 2 cells with the learned potential PET-MAD, 64 runs (164 atoms): 1,919 to 4,267 s each on 4 vCPUs (AMD EPYC, Intel Xeon).", "r²SCAN relaxation in VASP, 128 runs (164 atoms): 941 to 3,904 s each on 16 vCPUs (AMD EPYC, Intel Xeon).", "HSE06 single point in VASP, 4 runs (164 atoms): 1,253 to 2,311 s each on 16 vCPUs (AMD EPYC, Intel Xeon)."]}